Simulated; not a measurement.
{"material": "amorphous SiO₂/largely crystalline HfO₂ with an oxide layer of 75% Ti and 25% Hg", "family": "dipole layers between amorphous silica and largely crystalline hafnia", "design": {"dopant": "Ti", "codopant": "Hg", "share": 25}, "added_cations_1e14_per_cm2": {"Hg": 1.81, "Ti": 5.44}, "method": "Learned potentials made this structure. NEP89 quenched the two films, and PET-MAD relaxed them, and then, with every mass set to 25 u, melted the middle of the stack at 5000 K, held it at 3200 K for 4.5 ps, cooled it to 1400 K in 9 ps and then to 100 K, and relaxed it. r²SCAN at 500 eV (PAW, Γ point, dipole correction) then relaxed it for up to 12 steps, towards 0.12 eV/Å. Atoms tagged 0 stayed where the potentials put them, and those tagged 2 moved as one body. The undoped stacks' and crystalline oxides' values were calculated beforehand in the DFT code, with the same PAW files. A threshold shift is the vacuum step of a blank, which is the same stack with a layer of HfO₂, less this stack's.", "check_against_measurements": "This method missed its check: for six elements, differences between mean shifts were 0.32 V off, where 0.25 was allowed and predicting no change gives 0.44. That supports a large change's direction, and not its size. The other quantities are unchecked. No measured shift was compared for Hg. Measured with Ti alone, in other stacks: about +0.25 V for 1 nm of its oxide (Maeng et al., Applied Physics Letters 96, 082905, 2010).", "limits": "There is no silicon channel, gate metal or fixed charge, and the layer was put at the interface by hand. The potentials have no explicit long-range electrostatics. PET-MAD's energies favour large dipoles more than r²SCAN's do, so it probably exaggerates differences between layers. The slab's free faces can set its gap. The melt's height is fixed by an assumed volume for each oxide, which the added thickness mostly repeats.", "note": "This is one small glass. Its step scatters from glass to glass by 0.6 to 1.2 V, depending on the layer, so only the mean of many is a prediction. A state's shares are as the DFT code divides it among the atoms, and another division would give other shares.", "zero_of_the_shifts": "The blank only adds HfO₂ to HfO₂, which should shift nothing, yet its vacuum step lies 0.26 ± 0.05 V from that of the stack with no layer, for an unknown cause. So the zero of these shifts is unsure by about that much, and those from the blank were mostly more negative than the measured ones.", "threshold_shift_of_all_cells_V": {"mean": -0.39, "standard_error": 0.068, "cells": 112, "mean_from_the_stack_with_no_layer": -0.12}, "r2SCAN": {"vacuum_step_hafnia_less_silica_eV": -0.697, "slab_gap_eV": 1.207, "highest_filled_state_shares": {"Si": 0.0, "O": 0.95, "Hf": 0.05, "Ti": 0.0, "Hg": 0.0}, "lowest_empty_state_shares": {"Si": 0.01, "O": 0.45, "Hf": 0.02, "Ti": 0.03, "Hg": 0.5}, "threshold_shift_V": -1.081, "largest_force_left_eV_per_angstrom": 0.481, "dopants": {"Hg": {"effective_coordination_number": 2.65, "oxygen_bond_angstrom": 2.136, "share_of_its_oxygens_on_Si": 0.4, "share_of_its_oxygens_on_Hf": 0.6}, "Ti": {"effective_coordination_number": 4.52, "oxygen_bond_angstrom": 1.873, "share_of_its_oxygens_on_Si": 0.31, "share_of_its_oxygens_on_Hf": 0.62}}, "Si_O_Si_bridges": 43, "oxygens_on_one_Si": 10, "O_O_bonds": 0}, "structure_from_the_learned_potentials": {"cell_angstrom": [10.5, 10.5, 29.0], "elements": "Si O O Si O O O O O O O O O O Si O O O O Si O Si O Si O O O Si O O Si O Si Si O O O O O Si O O Si Si Si Si Si O O O O O O Si Si O O O Si Si Si Si O O O O O O Si Si O O O O O Hf O O Hf Hf O O O Hf Hf O Hf O Hf O O Hf O O O O O O O O O O Hf Hf O Hf O Hf Hf Hf O O Hf O O O O O O O O Hf O O O O O O Hf O O Hf O Hf Hf O Hf O Hf Hf Hf O O O Ti Ti O Ti Hg O O O O O O O Ti Hg O O O Ti O O O Ti", "tags": "0110000011001011011111110101001001100110111010111110011011000011000001101222211212122212221112222212212111211111211122111211212112221111222121221111111111111111111111", "positions_angstrom": [[5.218, 5.362, 8.024], [2.027, 8.488, 12.519], [7.796, 3.759, 9.247], [4.324, 3.213, 6.135], [1.137, 1.319, 5.951], [6.629, 0.207, 6.153], [0.399, 10.289, 8.105], [4.559, 6.758, 7.465], [1.588, 4.086, 10.256], [1.372, 0.33, 11.962], [2.836, 3.386, 5.493], [2.194, 7.564, 6.681], [1.002, 8.424, 10.003], [7.838, 1.337, 8.271], [1.235, 2.836, 9.295], [9.753, 5.267, 10.197], [4.456, 1.588, 6.264], [8.879, 9.215, 9.558], [8.13, 5.246, 12.95], [6.248, 2.131, 14.479], [5.232, 5.524, 9.639], [4.612, 9.679, 9.465], [3.822, 10.402, 10.693], [7.461, 1.147, 11.762], [0.028, 6.51, 5.533], [7.287, 1.719, 13.248], [10.154, 7.907, 7.686], [1.952, 7.66, 11.129], [5.563, 3.87, 5.259], [4.366, 4.037, 7.558], [2.654, 0.959, 11.207], [4.326, 9.26, 6.312], [7.028, 4.199, 5.961], [9.276, 4.375, 8.95], [7.965, 7.435, 11.116], [3.38, 8.829, 8.677], [7.637, 2.713, 6.169], [6.019, 8.891, 9.909], [3.874, 4.877, 11.903], [1.472, 2.885, 6.23], [3.51, 7.221, 10.796], [7.467, 10.021, 11.716], [7.465, 6.64, 12.466], [0.607, 7.782, 6.363], [0.53, 4.933, 11.159], [0.201, 0.11, 6.484], [7.581, 8.892, 10.527], [1.778, 2.781, 18.466], [3.289, 2.076, 12.163], [5.24, 3.265, 13.906], [5.864, 6.474, 12.076], [1.792, 2.91, 7.821], [9.182, 0.542, 6.172], [4.635, 6.034, 11.088], [7.731, 2.177, 9.644], [9.522, 5.233, 7.582], [6.426, 1.753, 10.581], [1.935, 1.535, 9.88], [10.381, 8.952, 8.918], [7.81, 1.194, 6.669], [5.103, 0.162, 6.705], [3.623, 8.076, 7.252], [10.137, 2.976, 8.98], [8.746, 1.714, 10.882], [5.194, 0.178, 8.313], [0.514, 9.245, 5.648], [6.644, 5.122, 7.256], [0.252, 3.848, 5.756], [9.777, 5.136, 5.995], [1.199, 9.773, 13.166], [0.172, 4.133, 12.504], [8.309, 4.967, 5.273], [3.026, 4.657, 17.258], [5.355, 8.479, 21.916], [5.356, 5.76, 21.732], [1.858, 7.014, 23.314], [1.857, 5.76, 21.732], [9.252, 7.396, 19.031], [8.774, 5.547, 19.494], [5.353, 1.759, 23.305], [1.578, 7.428, 18.81], [3.603, 0.466, 23.67], [3.57, 9.712, 20.135], [7.104, 9.596, 22.202], [0.105, 4.351, 22.219], [1.852, 3.234, 21.923], [3.361, 8.572, 18.506], [7.101, 2.906, 23.739], [8.852, 1.759, 23.308], [8.854, 3.237, 21.927], [8.52, 4.175, 17.99], [1.678, 1.04, 19.676], [7.142, 9.764, 20.095], [7.104, 8.16, 23.736], [1.848, 0.51, 21.719], [8.858, 5.765, 21.738], [8.851, 0.512, 21.719], [1.856, 8.481, 21.915], [6.525, 9.392, 16.273], [0.102, 2.905, 23.741], [5.353, 0.508, 21.718], [7.141, 4.589, 20.224], [3.604, 4.349, 22.212], [0.051, 8.735, 18.31], [0.135, 4.818, 20.048], [5.387, 5.408, 19.502], [3.606, 8.162, 23.734], [1.943, 5.409, 19.091], [3.772, 2.813, 17.867], [10.342, 2.999, 17.546], [5.554, 3.92, 18.137], [3.551, 4.446, 20.034], [5.355, 7.012, 23.315], [2.043, 6.712, 15.728], [3.981, 6.744, 18.916], [3.715, 1.67, 19.567], [7.101, 0.464, 23.675], [3.608, 5.717, 23.687], [5.532, 1.375, 17.641], [3.538, 9.297, 16.579], [0.575, 1.413, 16.458], [3.605, 9.597, 22.198], [6.796, 6.678, 18.79], [10.342, 1.945, 19.542], [7.106, 5.717, 23.692], [10.205, 9.369, 13.549], [8.856, 8.483, 21.924], [0.093, 9.915, 20.077], [8.726, 0.717, 19.553], [5.355, 3.233, 21.92], [0.113, 5.718, 23.695], [1.851, 1.759, 23.306], [0.609, 5.003, 17.532], [5.449, 0.49, 19.616], [7.34, 8.439, 17.964], [10.252, 3.826, 15.45], [0.106, 9.599, 22.2], [0.1, 0.464, 23.675], [8.858, 7.016, 23.32], [9.577, 8.05, 14.972], [7.104, 4.351, 22.217], [7.022, 1.84, 19.562], [3.602, 2.906, 23.736], [0.109, 8.162, 23.734], [1.808, 0.189, 16.232], [5.047, 10.454, 16.474], [3.269, 1.378, 16.527], [3.64, 3.577, 13.157], [3.468, 7.719, 14.582], [2.538, 4.141, 14.462], [1.179, 6.326, 11.544], [1.768, 10.134, 18.21], [6.985, 2.759, 15.785], [8.659, 1.745, 17.638], [7.806, 7.691, 13.685], [2.046, 10.261, 14.443], [7.178, 2.803, 17.654], [5.844, 8.514, 14.218], [0.381, 8.976, 16.309], [8.43, 7.65, 16.493], [10.277, 6.298, 14.388], [1.725, 5.033, 15.928], [5.332, 9.368, 18.352], [5.417, 0.784, 14.841], [8.819, 9.819, 18.117], [9.68, 4.685, 13.948]]}, "structure_after_r2SCAN": {"cell_angstrom": [10.5, 10.5, 29.0], "elements": "Si O O Si O O O O O O O O O O Si O O O O Si O Si O Si O O O Si O O Si O Si Si O O O O O Si O O Si Si Si Si Si O O O O O O Si Si O O O Si Si Si Si O O O O O O Si Si O O O O O Hf O O Hf Hf O O O Hf Hf O Hf O Hf O O Hf O O O O O O O O O O Hf Hf O Hf O Hf Hf Hf O O Hf O O O O O O O O Hf O O O O O O Hf O O Hf O Hf Hf O Hf O Hf Hf Hf O O O Ti Ti O Ti Hg O O O O O O O Ti Hg O O O Ti O O O Ti", "tags": "0110000011001011011111110101001001100110111010111110011011000011000001101222211212122212221112222212212111211111211122111211212112221111222121221111111111111111111111", "positions_angstrom": [[5.218, 5.362, 8.024], [2.137, 8.449, 12.455], [7.778, 3.748, 9.274], [4.324, 3.213, 6.135], [1.137, 1.319, 5.951], [6.629, 0.207, 6.153], [0.399, 10.289, 8.105], [4.559, 6.758, 7.465], [1.563, 4.099, 10.237], [1.212, 0.148, 11.705], [2.836, 3.386, 5.493], [2.194, 7.564, 6.681], [0.972, 8.352, 9.996], [7.838, 1.337, 8.271], [1.215, 2.845, 9.277], [9.732, 5.285, 10.17], [4.456, 1.588, 6.264], [8.877, 9.204, 9.566], [7.932, 5.062, 12.661], [6.065, 2.111, 14.335], [5.248, 5.473, 9.638], [4.589, 9.687, 9.44], [3.794, 10.376, 10.685], [7.395, 1.067, 11.709], [0.028, 6.51, 5.533], [7.168, 1.628, 13.198], [10.154, 7.907, 7.686], [1.908, 7.56, 11.089], [5.563, 3.87, 5.259], [4.366, 4.037, 7.558], [2.546, 0.862, 11.122], [4.326, 9.26, 6.312], [7.028, 4.199, 5.961], [9.251, 4.369, 8.939], [7.79, 7.286, 10.853], [3.38, 8.829, 8.677], [7.637, 2.713, 6.169], [5.975, 8.88, 9.862], [3.764, 4.782, 11.801], [1.472, 2.885, 6.23], [3.417, 7.099, 10.679], [7.416, 9.92, 11.697], [7.338, 6.48, 12.202], [0.607, 7.782, 6.363], [0.473, 4.897, 11.148], [0.201, 0.11, 6.484], [7.533, 8.831, 10.434], [1.4, 2.885, 18.211], [3.061, 1.937, 12.191], [5.064, 3.209, 13.701], [5.692, 6.495, 12.062], [1.792, 2.91, 7.821], [9.182, 0.542, 6.172], [4.538, 5.95, 11.025], [7.71, 2.159, 9.641], [9.522, 5.233, 7.582], [6.383, 1.69, 10.54], [1.929, 1.536, 9.816], [10.381, 8.952, 8.918], [7.81, 1.194, 6.669], [5.103, 0.162, 6.705], [3.623, 8.076, 7.252], [10.113, 2.97, 8.987], [8.7, 1.651, 10.887], [5.194, 0.178, 8.313], [0.514, 9.245, 5.648], [6.644, 5.122, 7.256], [0.252, 3.848, 5.756], [9.777, 5.136, 5.995], [1.091, 9.659, 12.962], [0.058, 3.996, 12.41], [8.309, 4.967, 5.273], [2.761, 4.744, 17.017], [4.951, 8.432, 21.612], [4.952, 5.713, 21.427], [1.454, 6.968, 23.009], [1.453, 5.714, 21.427], [8.78, 7.412, 18.644], [8.355, 5.569, 19.246], [4.949, 1.712, 23.001], [1.158, 7.411, 18.472], [3.199, 0.419, 23.365], [3.244, 9.658, 19.827], [6.7, 9.55, 21.898], [-0.299, 4.305, 21.915], [1.448, 3.187, 21.619], [2.946, 8.545, 18.242], [6.698, 2.86, 23.435], [8.448, 1.712, 23.003], [8.451, 3.191, 21.622], [8.182, 4.234, 17.716], [1.277, 1.092, 19.426], [6.736, 9.719, 19.753], [6.7, 8.114, 23.431], [1.444, 0.464, 21.414], [8.455, 5.719, 21.433], [8.448, 0.465, 21.414], [1.453, 8.434, 21.611], [5.522, 8.876, 15.861], [-0.301, 2.859, 23.436], [4.949, 0.462, 21.413], [6.738, 4.571, 19.905], [3.201, 4.302, 21.908], [-0.357, 8.748, 18.083], [-0.275, 4.823, 19.659], [4.983, 5.427, 19.253], [3.202, 8.116, 23.43], [1.545, 5.376, 18.788], [3.412, 2.879, 17.691], [9.959, 3.05, 17.274], [5.178, 3.944, 17.881], [3.169, 4.391, 19.688], [4.952, 6.966, 23.01], [2.087, 6.829, 15.334], [3.567, 6.761, 18.705], [3.314, 1.65, 19.305], [6.698, 0.418, 23.37], [3.204, 5.671, 23.382], [5.151, 1.427, 17.393], [3.043, 9.306, 16.304], [0.215, 1.397, 16.271], [3.202, 9.551, 21.894], [6.384, 6.68, 18.461], [9.961, 1.943, 19.282], [6.702, 5.671, 23.388], [10.153, 9.044, 13.269], [8.452, 8.437, 21.62], [-0.335, 9.891, 19.776], [8.34, 0.699, 19.266], [4.951, 3.186, 21.616], [-0.291, 5.672, 23.391], [1.448, 1.712, 23.002], [0.32, 5.012, 17.064], [5.068, 0.489, 19.355], [6.927, 8.396, 17.659], [9.531, 3.48, 15.191], [-0.297, 9.553, 21.896], [-0.304, 0.418, 23.371], [8.454, 6.969, 23.016], [9.539, 7.821, 14.759], [6.701, 4.305, 21.913], [6.632, 1.837, 19.315], [3.199, 2.86, 23.431], [-0.294, 8.115, 23.429], [1.369, 0.133, 16.031], [4.484, 10.631, 16.259], [2.929, 1.344, 16.316], [3.431, 3.494, 13.034], [3.481, 8.104, 14.456], [2.289, 4.051, 14.326], [1.104, 6.285, 11.63], [1.386, 10.148, 17.984], [6.686, 2.807, 15.634], [8.287, 1.778, 17.428], [7.88, 7.507, 13.359], [1.792, 10.316, 14.233], [6.833, 2.872, 17.5], [6.418, 8.746, 14.069], [0.117, 8.957, 16.07], [8.059, 7.853, 16.043], [10.187, 5.973, 14.451], [1.6, 5.19, 15.63], [4.947, 9.462, 17.97], [5.25, 0.738, 14.679], [8.394, 9.822, 17.77], [9.4, 4.465, 13.769]]}, "run_times": ["melt and quench of 2 cells with the learned potential PET-MAD, 64 runs (166 atoms): 3,304 to 5,383 s each on 4 vCPUs (AMD EPYC, Intel Xeon).", "r²SCAN relaxation, 123 runs (166 atoms): 114 to 1,283 s each on 16 vCPUs (AMD EPYC, Intel Xeon).", "HSE06 single point, 4 runs (166 atoms): 434 to 530 s each on 16 vCPUs (AMD EPYC)."]}